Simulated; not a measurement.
{"material": "amorphous SiO₂/largely crystalline HfO₂ with an oxide layer of 75% B and 25% Hg", "family": "dipole layers between amorphous silica and largely crystalline hafnia", "design": {"dopant": "Hg", "codopant": "B", "share": 75}, "added_cations_1e14_per_cm2": {"B": 5.44, "Hg": 1.81}, "method": "Learned potentials made this structure. NEP89 quenched the two films, and PET-MAD relaxed them, and then, with every mass set to 25 u, melted the middle of the stack at 5000 K, held it at 3200 K for 4.5 ps, cooled it to 1400 K in 9 ps and then to 100 K, and relaxed it. r²SCAN at 500 eV (PAW, Γ point, dipole correction) then relaxed it for up to 12 steps, towards 0.12 eV/Å. Atoms tagged 0 stayed where the potentials put them, and those tagged 2 moved as one body. The undoped stacks' and crystalline oxides' values were calculated beforehand in the DFT code, with the same PAW files. A threshold shift is the vacuum step of a blank, which is the same stack with a layer of HfO₂, less this stack's.", "check_against_measurements": "This method missed its check: for six elements, differences between mean shifts were 0.32 V off, where 0.25 was allowed and predicting no change gives 0.44. That supports a large change's direction, and not its size. The other quantities are unchecked. No measured shift was compared for B. No measured shift was compared for Hg.", "limits": "There is no silicon channel, gate metal or fixed charge, and the layer was put at the interface by hand. The potentials have no explicit long-range electrostatics. PET-MAD's energies favour large dipoles more than r²SCAN's do, so it probably exaggerates differences between layers. The slab's free faces can set its gap. The melt's height is fixed by an assumed volume for each oxide, which the added thickness mostly repeats.", "note": "This is one small glass. Its step scatters from glass to glass by 0.6 to 1.2 V, depending on the layer, so only the mean of many is a prediction. A state's shares are as the DFT code divides it among the atoms, and another division would give other shares.", "zero_of_the_shifts": "The blank only adds HfO₂ to HfO₂, which should shift nothing, yet its vacuum step lies 0.26 ± 0.05 V from that of the stack with no layer, for an unknown cause. So the zero of these shifts is unsure by about that much, and those from the blank were mostly more negative than the measured ones.", "threshold_shift_of_all_cells_V": {"mean": -0.563, "standard_error": 0.1, "cells": 96, "mean_from_the_stack_with_no_layer": -0.303}, "r2SCAN": {"vacuum_step_hafnia_less_silica_eV": -0.578, "slab_gap_eV": 2.794, "highest_filled_state_shares": {"Si": 0.0, "O": 0.95, "Hf": 0.05, "B": 0.0, "Hg": 0.0}, "lowest_empty_state_shares": {"Si": 0.01, "O": 0.47, "Hf": 0.03, "B": 0.03, "Hg": 0.45}, "threshold_shift_V": -1.444, "largest_force_left_eV_per_angstrom": 0.105, "dopants": {"B": {"effective_coordination_number": 2.96, "oxygen_bond_angstrom": 1.365, "share_of_its_oxygens_on_Si": 0.24, "share_of_its_oxygens_on_Hf": 0.71}, "Hg": {"effective_coordination_number": 2.42, "oxygen_bond_angstrom": 2.078, "share_of_its_oxygens_on_Si": 0.4, "share_of_its_oxygens_on_Hf": 0.6}}, "Si_O_Si_bridges": 43, "oxygens_on_one_Si": 10, "O_O_bonds": 0}, "structure_from_the_learned_potentials": {"cell_angstrom": [10.5, 10.5, 29.0], "elements": "Si O Si O Si O Si Si O O O Si O Si O O O Si O O O O Si O Si O O O O Si O O O O O O Si Si Si Si Si O O O O O Si O O O O O O O O O Si O O O Si Si O O O Si O Si O O Si Si O O Hf Hf O O Hf O Hf O O O O Hf Hf O Hf O Hf O O Hf O O O O O Hf O Hf O O O O Hf O O O O Hf O O Hf O O Hf Hf O O Hf O Hf Hf O Hf O O O Hf O O O Hf O O O O O O Hf Hf O O B B O O O O Hg B B O O O O Hg O B O B", "tags": "0101000011111101111111011001100100101110100001111000001000010100110100101212211221211221122211122111212111112212111122111222121212212212221212221111111111111111111", "positions_angstrom": [[3.743, 9.258, 7.456], [4.176, 3.664, 11.257], [0.996, 9.025, 6.614], [4.056, 0.987, 10.837], [5.669, 6.847, 7.622], [3.729, 0.395, 7.669], [1.188, 6.043, 6.295], [9.689, 3.949, 6.063], [6.194, 9.044, 11.626], [2.482, 8.402, 12.804], [8.147, 2.75, 14.532], [8.703, 1.107, 9.507], [1.498, 7.451, 10.567], [1.22, 4.913, 14.164], [6.398, 7.084, 9.047], [6.626, 6.481, 17.225], [0.084, 3.751, 13.995], [8.034, 1.136, 14.625], [10.264, 4.476, 10.19], [8.658, 10.335, 10.512], [3.356, 5.995, 11.994], [1.906, 1.643, 19.816], [3.985, 4.706, 6.416], [7.844, 0.605, 13.101], [8.986, 3.958, 13.876], [5.349, 4.508, 5.49], [6.988, 3.467, 7.324], [8.884, 2.315, 10.546], [1.96, 1.117, 12.377], [10.188, 5.199, 8.729], [9.614, 4.097, 7.69], [2.292, 2.29, 9.942], [8.946, 6.193, 9.013], [3.477, 3.138, 6.654], [1.027, 6.173, 13.107], [4.702, 2.614, 8.736], [3.77, 4.527, 12.577], [7.161, 7.915, 12.261], [3.937, 2.505, 10.158], [4.295, 1.884, 7.352], [8.816, 3.89, 10.768], [2.595, 9.152, 6.306], [4.532, 5.652, 7.666], [8.241, 4.316, 5.358], [0.747, 9.041, 8.225], [2.537, 4.086, 13.572], [2.035, 7.012, 12.107], [7.612, 6.75, 11.256], [8.57, 8.666, 12.576], [8.18, 1.117, 6.32], [0.695, 7.567, 5.947], [9.844, 1.242, 8.329], [0.072, 10.287, 6.126], [0.232, 5.026, 5.477], [1.681, 10.092, 10.329], [2.716, 5.594, 5.891], [6.854, 4.629, 6.172], [5.634, 1.477, 6.539], [7.288, 1.22, 8.73], [8.635, 4.159, 12.331], [9.772, 1.103, 6.678], [8.807, 10.192, 12.138], [5.046, 8.304, 7.119], [3.22, 8.6, 8.849], [7.48, 4.528, 10.047], [7.542, 6.156, 9.788], [6.85, 6.189, 6.682], [1.728, 8.703, 9.508], [0.929, 5.877, 7.906], [10.278, 2.436, 5.879], [2.394, 0.912, 10.842], [7.044, 1.832, 7.234], [1.189, 0.309, 14.366], [3.207, 3.296, 21.629], [5.878, 1.781, 17.182], [1.958, 6.788, 23.216], [6.062, 5.043, 23.64], [6.79, 8.067, 19.612], [0.621, 1.734, 18.323], [0.812, 5.039, 23.642], [1.959, 3.291, 23.216], [1.781, 10.082, 18.334], [8.457, 3.29, 21.63], [4.417, 1.638, 20.058], [9.434, 0.548, 15.199], [9.87, 8.539, 22.112], [7.209, 3.291, 23.216], [1.971, 5.019, 19.452], [0.765, 5.17, 17.746], [0.814, 8.539, 23.636], [4.621, 8.543, 22.111], [5.736, 10.292, 21.826], [7.123, 3.161, 17.983], [3.16, 3.27, 19.477], [4.923, 0.224, 17.992], [0.814, 1.541, 23.639], [8.456, 6.794, 21.629], [1.31, 5.233, 15.753], [9.665, 5.134, 20.064], [0.314, 8.676, 18.171], [3.255, 5.044, 23.588], [5.779, 4.782, 18.184], [0.484, 6.787, 21.826], [7.454, 0.596, 18.716], [9.861, 8.322, 19.942], [9.765, 0.132, 18.207], [3.37, 10.482, 19.496], [4.008, 8.575, 19.862], [0.486, 3.291, 21.826], [3.205, 10.29, 21.628], [4.548, 3.192, 17.924], [9.871, 5.039, 22.113], [4.495, 4.988, 19.902], [7.196, 5.178, 19.529], [6.569, 9.302, 18.202], [4.379, 6.394, 17.784], [8.506, 1.544, 23.587], [1.957, 10.289, 23.213], [8.47, 6.897, 19.457], [9.991, 3.482, 18.074], [1.713, 7.201, 18.262], [9.871, 1.542, 22.112], [6.063, 1.541, 23.641], [7.207, 6.792, 23.215], [8.527, 3.615, 19.5], [3.256, 8.541, 23.586], [3.198, 6.684, 19.496], [3.255, 1.543, 23.581], [8.171, 8.02, 15.355], [8.503, 5.042, 23.584], [4.621, 5.042, 22.112], [9.357, 1.66, 19.826], [8.506, 8.542, 23.588], [8.455, 10.293, 21.63], [7.128, 6.396, 15.137], [5.735, 3.292, 21.827], [3.206, 6.792, 21.629], [6.064, 8.544, 23.639], [1.979, 3.196, 17.747], [0.482, 10.29, 21.826], [0.853, 1.428, 16.289], [4.623, 1.541, 22.11], [7.209, 10.291, 23.217], [5.735, 6.793, 21.825], [9.711, 6.415, 17.873], [5.385, 7.157, 17.246], [0.969, 0.454, 13.028], [5.017, 4.374, 13.62], [8.384, 8.606, 17.62], [4.807, 2.615, 15.338], [5.354, 8.403, 16.819], [4.334, 8.847, 12.216], [0.266, 0.693, 15.292], [8.785, 0.686, 18.964], [6.415, 7.157, 13.494], [8.609, 5.271, 14.704], [5.836, 4.699, 15.798], [10.337, 0.098, 12.422], [2.743, 2.254, 15.652], [10.308, 8.632, 16.259], [8.975, 8.413, 16.343], [6.902, 0.822, 15.74], [5.191, 3.901, 14.909]]}, "structure_after_r2SCAN": {"cell_angstrom": [10.5, 10.5, 29.0], "elements": "Si O Si O Si O Si Si O O O Si O Si O O O Si O O O O Si O Si O O O O Si O O O O O O Si Si Si Si Si O O O O O Si O O O O O O O O O Si O O O Si Si O O O Si O Si O O Si Si O O Hf Hf O O Hf O Hf O O O O Hf Hf O Hf O Hf O O Hf O O O O O Hf O Hf O O O O Hf O O O O Hf O O Hf O O Hf Hf O O Hf O Hf Hf O Hf O O O Hf O O O Hf O O O O O O Hf Hf O O B B O O O O Hg B B O O O O Hg O B O B", "tags": "0101000011111101111111011001100100101110100001111000001000010100110100101212211221211221122211122111212111112212111122111222121212212212221212221111111111111111111", "positions_angstrom": [[3.743, 9.258, 7.456], [4.261, 3.765, 11.273], [0.996, 9.025, 6.614], [4.13, 1.066, 10.795], [5.669, 6.847, 7.622], [3.729, 0.395, 7.669], [1.188, 6.043, 6.295], [9.689, 3.949, 6.063], [6.304, 9.32, 11.497], [2.614, 8.575, 12.706], [8.253, 3.163, 14.638], [8.711, 1.196, 9.516], [1.485, 7.569, 10.554], [1.394, 5.228, 14.172], [6.398, 7.084, 9.047], [6.887, 7.237, 17.016], [0.272, 4.041, 14.1], [8.291, 1.537, 14.728], [10.303, 4.523, 10.193], [8.815, 10.515, 10.61], [3.451, 6.174, 11.859], [2.281, 2.47, 19.766], [3.985, 4.706, 6.416], [8.101, 0.915, 13.228], [9.182, 4.284, 13.929], [5.349, 4.508, 5.49], [6.988, 3.467, 7.324], [8.83, 2.452, 10.496], [2.146, 1.197, 12.369], [10.188, 5.199, 8.729], [9.614, 4.097, 7.69], [2.345, 2.405, 9.984], [8.946, 6.193, 9.013], [3.477, 3.138, 6.654], [1.13, 6.375, 13.026], [4.702, 2.614, 8.736], [3.92, 4.761, 12.528], [7.272, 8.22, 12.17], [3.99, 2.603, 10.181], [4.295, 1.884, 7.352], [8.852, 4.002, 10.814], [2.595, 9.152, 6.306], [4.532, 5.652, 7.666], [8.241, 4.316, 5.358], [0.747, 9.041, 8.225], [2.726, 4.387, 13.605], [2.139, 7.184, 12.037], [7.73, 7.016, 11.217], [8.668, 8.917, 12.583], [8.18, 1.117, 6.32], [0.695, 7.567, 5.947], [9.844, 1.242, 8.329], [0.072, 10.287, 6.126], [0.232, 5.026, 5.477], [1.727, 10.21, 10.264], [2.716, 5.594, 5.891], [6.854, 4.629, 6.172], [5.634, 1.477, 6.539], [7.288, 1.22, 8.73], [8.83, 4.264, 12.373], [9.772, 1.103, 6.678], [8.991, 10.443, 12.242], [5.046, 8.304, 7.119], [3.22, 8.6, 8.849], [7.473, 4.67, 10.212], [7.573, 6.26, 9.833], [6.85, 6.189, 6.682], [1.739, 8.789, 9.499], [0.929, 5.877, 7.906], [10.278, 2.436, 5.879], [2.47, 0.993, 10.82], [7.044, 1.832, 7.234], [1.46, 0.653, 14.452], [3.62, 4.166, 21.518], [6.295, 2.565, 17.191], [2.371, 7.658, 23.104], [6.474, 5.912, 23.528], [7.151, 8.923, 19.339], [1.012, 2.516, 18.256], [1.224, 5.909, 23.531], [2.372, 4.16, 23.104], [2.154, 10.934, 18.249], [8.869, 4.16, 21.519], [4.823, 2.477, 19.943], [9.764, 1.166, 15.252], [10.283, 9.408, 22.0], [7.621, 4.161, 23.105], [2.368, 5.815, 19.33], [1.095, 5.955, 17.686], [1.227, 9.409, 23.525], [5.034, 9.412, 22.0], [6.148, 11.162, 21.715], [7.52, 4.001, 17.919], [3.541, 4.081, 19.376], [5.283, 1.013, 17.912], [1.226, 2.411, 23.527], [8.868, 7.663, 21.518], [1.536, 5.769, 15.676], [10.086, 5.99, 19.945], [0.698, 9.525, 18.06], [3.667, 5.914, 23.476], [6.142, 5.598, 18.114], [0.897, 7.657, 21.715], [7.801, 1.412, 18.601], [10.255, 9.165, 19.817], [10.112, 0.936, 18.107], [3.768, 11.307, 19.402], [4.349, 9.399, 19.756], [0.899, 4.161, 21.714], [3.618, 11.16, 21.517], [4.956, 3.991, 17.84], [10.284, 5.908, 22.001], [4.888, 5.836, 19.793], [7.595, 6.046, 19.405], [6.97, 10.114, 17.866], [4.678, 7.171, 17.644], [8.918, 2.414, 23.476], [2.37, 11.159, 23.102], [8.842, 7.764, 19.34], [10.39, 4.28, 17.996], [2.044, 8.009, 18.185], [10.284, 2.411, 22.001], [6.476, 2.41, 23.53], [7.62, 7.661, 23.103], [8.929, 4.478, 19.41], [3.668, 9.411, 23.475], [3.557, 7.521, 19.381], [3.668, 2.412, 23.47], [8.666, 8.504, 15.238], [8.915, 5.912, 23.473], [5.034, 5.912, 22.001], [9.711, 2.493, 19.705], [8.919, 9.411, 23.476], [8.868, 11.162, 21.519], [7.504, 6.952, 15.048], [6.147, 4.161, 21.716], [3.618, 7.661, 21.518], [6.476, 9.413, 23.527], [2.384, 3.915, 17.647], [0.895, 11.16, 21.715], [1.23, 2.102, 16.2], [5.036, 2.411, 21.999], [7.622, 11.161, 23.106], [6.147, 7.663, 21.713], [10.016, 7.164, 17.738], [5.651, 7.935, 17.054], [1.181, 0.625, 13.124], [5.219, 4.764, 13.504], [8.812, 9.362, 17.423], [5.212, 3.157, 15.331], [5.622, 9.184, 16.637], [4.455, 9.04, 12.118], [0.604, 1.253, 15.316], [9.133, 1.515, 18.855], [6.554, 7.564, 13.472], [8.876, 5.703, 14.578], [6.171, 5.304, 15.623], [10.532, 0.219, 12.569], [3.168, 2.755, 15.654], [10.765, 9.298, 16.138], [9.439, 9.02, 16.201], [7.226, 1.184, 15.898], [5.524, 4.433, 14.812]]}, "run_times": ["melt and quench of 2 cells with the learned potential PET-MAD, 64 runs (163 atoms): 2,008 to 6,392 s each on 4 vCPUs (AMD EPYC, Intel Xeon).", "r²SCAN relaxation, 120 runs (163 atoms): 135 to 1,587 s each on 16 vCPUs (AMD EPYC, Intel Xeon).", "HSE06 single point, 3 runs (163 atoms): 745 to 1,022 s each on 16 vCPUs (Intel Xeon)."]}